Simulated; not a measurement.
{"formula": "Ca4Al2(CO3)(OH)12·5H2O", "space_group": "P1", "property": "spin–orbit splittings at the band edges", "method": {"name": "r²SCAN with spin–orbit coupling", "program": "dft", "known_error": "In our tests on 11 semiconductors with no atom heavier than tellurium, r²SCAN's split-off energies were typically 5% under the measured ones (in Carrier and Wei, arXiv:cond-mat/0403409), while its gaps are usually too narrow, and its spin splittings have had only one test against measurement (Sakano et al., arXiv:1205.3005)."}, "notes": ["The bands, and so the gap, were made self-consistent with spin–orbit coupling, with no atom moved.", "Coordinates of k are in the reciprocal axes of the conventional cell.", "The remaining notes are on the crystal's structure and ground state.", "The gap in r²SCAN+rVV10 is typically 20 to 30% too narrow, by our tests."], "values": {"r²SCAN_gap_without_the_coupling_eV": 5.26, "r²SCAN_gap_with_the_coupling_eV": 5.26, "valence_top_at": "near k = (0.5, 0.42, 0.42)", "conduction_bottom_at": "Γ", "valence_spin_splitting_meV": 0, "valence_spin_splitting_coefficient_α_eV_Å": "under 0.05", "conduction_spin_splitting_meV": 0, "conduction_spin_splitting_coefficient_α_eV_Å": "under 0.05"}, "structure": {"cell": {"a": 5.716, "b": 8.35, "c": 9.65, "alpha": 65.93, "beta": 82.24, "gamma": 81.07}, "sites": [["Ca", "1a", 0, 0, 0], ["Ca", "1a", 0.0386, 0.239, 0.611], ["Ca", "1a", 0.5039, 0.5049, 0.4966], ["Ca", "1a", 0.5454, 0.7385, 0.1036], ["Al", "1a", 0.0262, 0.6182, 0.3017], ["Al", "1a", 0.5173, 0.1233, 0.8056], ["H", "1a", -0.0051, 0.5984, 0.8359], ["H", "1a", 0.0025, 0.6216, 0.5596], ["H", "1a", 0.0545, 0.6339, 0.0329], ["H", "1a", 0.0825, 0.2534, 0.121], ["H", "1a", 0.1911, 0.3427, 0.8411], ["H", "1a", 0.2098, 0.878, 0.2984], ["H", "1a", 0.2428, 0.1244, 0.3372], ["H", "1a", 0.2581, 0.6175, 0.7777], ["H", "1a", 0.312, 0.8334, 0.5721], ["H", "1a", 0.3459, 0.3963, 0.2669], ["H", "1a", 0.361, 0.8599, 0.8031], ["H", "1a", 0.4692, 0.4863, 0.9784], ["H", "1a", 0.5092, 0.1275, 0.2949], ["H", "1a", 0.5431, 0.1322, 0.5371], ["H", "1a", 0.4864, 0.1034, 0.0769], ["H", "1a", 0.5804, 0.7617, 0.6176], ["H", "1a", 0.6811, 0.3903, 0.8], ["H", "1a", 0.7212, 0.4089, 0.0355], ["H", "1a", 0.7095, 0.8374, 0.3437], ["H", "1a", 0.8377, 0.9098, 0.7586], ["H", "1a", 0.849, 0.3566, 0.308], ["H", "1a", 0.8803, 0.147, 0.2315], ["C", "1a", 0.9028, 0.945, 0.5038], ["O", "1a", 0.0891, 0.5498, 0.508], ["O", "1a", 0.1004, 0.006, 0.4983], ["O", "1a", 0.1538, 0.5522, 0.8683], ["O", "1a", 0.1774, 0.8315, 0.2277], ["O", "1a", 0.2075, 0.2311, 0.83], ["O", "1a", 0.3368, 0.5085, 0.2762], ["O", "1a", 0.3587, 0.1808, 0.2499], ["O", "1a", 0.3689, 0.9094, 0.8763], ["O", "1a", 0.4209, 0.7248, 0.6188], ["O", "1a", 0.4538, 0.1919, 0.5977], ["O", "1a", 0.5838, 0.053, 0.0117], ["O", "1a", 0.6257, 0.5186, 0.9755], ["O", "1a", 0.6662, 0.3372, 0.7303], ["O", "1a", 0.7158, 0.733, 0.3225], ["O", "1a", 0.7636, 0.0273, 0.3957], ["O", "1a", 0.8265, 0.0106, 0.7854], ["O", "1a", 0.8462, 0.8053, 0.6168], ["O", "1a", 0.8751, 0.4059, 0.378], ["O", "1a", 0.9253, 0.2227, 0.1223], ["O", "1a", 0.9588, 0.687, 0.0968]], "relaxed_in": "r²SCAN+rVV10", "starting_structure": "a measured one from the Crystallography Open Database"}, "ground_state": {"method": "r²SCAN+rVV10", "program": "dft", "energy_above_hull_meV_per_atom": 0, "magnetic_order": "none"}, "notes_on_the_results": {"notes": ["Without the coupling, neither edge is a threefold level that lies clear of the other bands, so no split-off energy is given.", "Spins at the valence edge: the band's two branches lie within 1 meV of each other. Near the zone-boundary point k = (0.5, 0.5, 0.5) they have no splitting that is linear in k, or one with a coefficient under 0.05 eV Å.", "Spins at the conduction edge: the band's two branches lie within 1 meV of each other. Near Γ they have no splitting that is linear in k, or one with a coefficient under 0.05 eV Å."]}, "run_times": {"this_property": ["r²SCAN single point, 2 runs (49 atoms): 12 s (24 k-points) and 29 s (96 k-points) on 16 vCPUs (AMD EPYC).", "r²SCAN single point with band energies, 2 runs (49 atoms, 24 k-points): 23 s (bands at 29 k-points) and 53 s (bands at 116 k-points) on 16 vCPUs (AMD EPYC).", "r²SCAN+SOC single point with band energies (49 atoms, 24 k-points, with a search for the band edges over many further k-points): 2.5 min on 16 vCPUs (AMD EPYC).", "Together these used 72 vCPU-minutes."]}}